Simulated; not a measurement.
{"formula": "La3Au4Ga4", "space_group": "Immm", "property": "optical response and colour of a metal", "method": {"name": "r²SCAN", "program": "our DFT code", "known_error": "In our tests on 21 metals, its reflectance near 633 nm missed the measured one by 4 percentage points in the median, but by 19 to 28 in copper, TiN and AuAl₂, and in an earlier test by 38 in VN."}, "notes": ["The spectrum is that of independent particles, without local fields or spin–orbit coupling. The free electrons' damping isn't calculated, but taken as 0.1 eV. The transitions between bands are smeared by 0.1 eV, and their lifetimes, which would smooth peaks and dips, are left out.", "A reflectance is a flat surface's at normal incidence, and the colour is that of its mirror reflection in daylight. They and ε are means over polarisations. The film is free-standing and has that mean ε, and the sunlight is AM1.5G. The sphere is far smaller than the wavelength, and a value for a range is a mean over photon energy.", "r²SCAN puts the filled d bands of Au too high, so any transitions from them begin too low, in a true metal by some tenths of an eV. r²SCAN misplaces the f levels of La, so the transitions from or to them are unreliable.", "The lowest plasmon is taken as the first energy at which ε₁ rises through zero with an ε₂ under 2, or under 5 if that zero is sharp. The strongest peak of energy loss can lie far higher. Over 8 eV ε₁ often grazes zero, so the plasmon can be many eV wide, and another zero could have counted. Its energy hasn't been tested against measurement."], "structure": {"cell": {"a": 4.205, "b": 4.44, "c": 26.925}, "sites": [["La", "2a", 0, 0, 0], ["La", "4j", 0.5, 0, 0.35], ["Au", "4i", 0, 0, 0.4482], ["Au", "4j", 0.5, 0, 0.1944], ["Ga", "4i", 0, 0, 0.2516], ["Ga", "4j", 0.5, 0, 0.0991]], "relaxed_in": "r²SCAN", "starting_structure": "a calculated one from the Alexandria database"}, "values": {"unscreened_plasma_energy_of_free_electrons_eV": 4.09, "least_unscreened_plasma_energy_over_polarisations_eV": 2.86, "polarisation_of_plasmon_and_onset": "along a", "lowest_plasmon_eV": 12.54, "interband_onset_eV": null, "reflectance_percent": {"450 nm": 45, "550 nm": 51, "633 nm": 52, "650 nm": 53}, "permittivity_at_633_nm": {"ε1": -3.6, "ε2": 13}, "interband_ε2": {"0.5 eV": 66, "0.75 eV": 44, "1 eV": 36, "1.25 eV": 25, "1.5 eV": 19, "2 eV": 13, "3 eV": 8.5, "5 eV": 8.3}, "plasmonic_quality_−ε1/ε2_at_633_nm": 0.28, "colour_CIELAB": {"L*": 77, "a*": -2, "b*": 5, "C*": 6}, "sunlight_absorbed_by_an_opaque_piece_percent": 40, "daylight_through_a_10_nm_film_percent": 33, "width_of_hyperbolic_range_eV": 0.0, "absorption_of_a_small_sphere_in_water_um2_per_um3": {"400 to 700 nm": 23, "700 to 1350 nm": 6.3}, "mean_interband_ε2_from_800_to_2500_nm": 35}, "ground_state": {"method": "r²SCAN", "program": "our DFT code", "energy_above_hull_meV_per_atom": 32, "magnetic_order": "none"}, "repeats": [{"of": "a metal's optical spectrum", "report": ["Where the record gives no value, any figure that this repeat has for it isn't a value either.", "Optical spectrum by independent particles, in VASP with r²SCAN, on the structure that r²SCAN relaxed in our DFT code, without local fields or spin–orbit coupling. It takes from our DFT code what the highest bands add to ε₁. The free electrons' damping isn't calculated, but taken as 0.1 eV. VASP smears the transitions by 0.25 eV, against 0.1 in our DFT code, so more of the lowest ones' absorption can show at 0.5 eV.", "The free electrons' plasma energy is 3.94 eV (4.7 along a, 4.4 along b and 2.3 along c). The plasmon is given for light polarised along a, where the crystal conducts best. That polarisation's ε₁ first rises through zero at 2.83 eV, but with an ε₂ of 9.1 that is too damped to count as a plasmon. The lowest zero that is sharp, or has little loss, is the plasmon at 12.58 eV.", "The transitions between bands give a mean ε₂ of 73 at 0.5 eV, 35 at 1 eV, 13 at 2 eV, 8.9 at 3 eV and 8.1 at 5 eV. For light polarised along a, their ε₂ is already over 1 at 0.3 eV, the lowest energy that is looked at, so no onset is given. A clear window, in which it stays under 1 just above the plasmon, is looked for only where the plasmon lies under 5 eV.", "At 633 nm (1.96 eV) the mean ε is −3.9 + 13i, so that −ε₁/ε₂ is 0.29, and a flat surface reflects 53%, as a mean over polarisations. By axis, ε is −1.1 + 12i along a, −8.0 + 16i along b and −2.7 + 13i along c. By axis it reflects 47% along a, 62% along b and 51% along c, a contrast of 15 points.", "It reflects 45% at 450 nm, 50% at 550 nm and 54% at 650 nm. In daylight that is a lightness L* of 76, with a* = 0 (red is positive and green negative) and b* = 5 (yellow is positive and blue negative), for a chroma of 5.", "An opaque piece absorbs 41% of sunlight (AM1.5G), and a free film 10 nm thick, with its ε averaged over directions, would pass 34% of daylight.", "A sphere of it in water, far smaller than the wavelength, has a cross-section for absorption, in μm² for each μm³, of 23 from 400 to 700 nm and 6.2 from 700 to 1350 nm, as means over photon energy. It has no strong, clear peak between 0.5 and 5 eV, but rises to 59 by 5 eV. The sphere's plasmon needs ε₁ near −3.5 and a small ε₂.", "From 800 to 2500 nm the transitions between bands give a mean ε₂ of 38. Within that range their ε₂ is 73 at 0.5 eV, 49 at 0.75 eV, 35 at 1 eV, 26 at 1.25 eV and 20 at 1.5 eV.", "From 4.14 eV to 5.09 eV, ε₁ is negative for one polarisation and positive for another, and that is the widest of several such stretches. But to count as hyperbolic it has to be larger in size than ε₂ in both, and no such range is 0.05 eV wide. Within that stretch it comes nearest at 4.49 eV, where ε is 0.74 + 7.1i along a, −0.22 + 7.9i along b and −1.0 + 9.8i along c.", "These values are from the mean of the spectra on several k-meshes, whose plasma energies are 3.8, 4.0 and 4.0 eV."]}], "notes_on_the_results": {"notes": ["The free electrons' plasma energy is 4.09 eV (4.7 along a, 4.5 along b and 2.9 along c). The plasmon is given for light polarised along a, where the crystal conducts best. That polarisation's ε₁ first rises through zero at 2.02 eV, but with an ε₂ of 11 that is too damped to count as a plasmon. The lowest zero that is sharp, or has little loss, is the plasmon at 12.54 eV.", "For light polarised along a, the ε₂ of the transitions between bands is already over 1 at 0.3 eV, the lowest energy that is looked at, so no onset is given. A clear window, in which it stays under 1 just above the plasmon, is looked for only where the plasmon lies under 5 eV.", "At 633 nm, by axis, ε is −0.57 + 11i along a, −8.3 + 15i along b and −1.8 + 12i along c. Depending on the polarisation, it reflects 45% along a, 62% along b and 49% along c, a contrast of 18 points by the unrounded values.", "The absorption of a small sphere of it in water has no strong, clear peak between 0.5 and 5 eV, but rises to 59 μm² per μm³ by 5 eV. The sphere's plasmon needs ε₁ near −3.5 and a small ε₂.", "From 4.19 eV to 4.96 eV, ε₁ is negative for one polarisation and positive for another, and that is the widest of several such stretches. But to count as hyperbolic it has to be larger in size than ε₂ in both, and no such range is 0.05 eV wide. Within that stretch it comes nearest at 4.45 eV, where ε is 0.90 + 8.1i along a, 0.11 + 7.9i along b and −1.0 + 10i along c."]}, "run_times": {"this_property": ["Our DFT code, r²SCAN single point with independent-particle optics (11 atoms, 240 k-points, 191 bands, k·p interpolation between the k-points): 3.4 min on 4 vCPUs (AMD EPYC)."]}}